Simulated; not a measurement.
{"formula": "ZnGe(PO4)2", "space_group": "C2/m", "property": "Bader charges", "method": {"name": "r²SCAN, with Bader's analysis of the density", "program": "our DFT code", "known_error": "In our tests on over 100 crystals, our DFT code's and VASP's mean charges of an element differed by 0.01 e in the median, and by about 0.3 e at most, in perchlorates, where our DFT code's match a calculation with all the electrons."}, "notes": ["A Bader charge is not an oxidation state: in a salt it's usually smaller, and in an alloy it also counts how the atoms share the space.", "Our own script averages the atoms' charges, and gives any maximum of the density on a bond between two like atoms of a non-metal or metalloid to those atoms.", "The remaining notes are on the crystal's structure and ground state.", "The gap in r²SCAN is typically 20 to 30% too narrow, by our tests."], "values": {"mean_charges_e": {"Zn": 1.46, "Ge": 2.67, "P": 3.89, "O": -1.49}, "mean_basin_volumes_Å3": {"Zn": 9.7, "Ge": 5.8, "P": 2.8, "O": 13.4}}, "structure": {"cell": {"a": 7.712, "b": 5.146, "c": 6.493, "beta": 93.41}, "sites": [["Zn", "2a", 0, 0, 0], ["Ge", "2c", 0, 0, 0.5], ["P", "4i", 0.3428, 0, 0.2716], ["O", "4i", 0.2322, 0, 0.4594], ["O", "4i", 0.2429, 0, 0.0668], ["O", "8j", 0.0374, 0.2541, 0.7135]], "relaxed_in": "r²SCAN", "starting_structure": "a calculated one, made by putting other elements into a structure from the Materials Project or the Crystallography Open Database and relaxing it with the learned potential PET-OMat"}, "ground_state": {"method": "r²SCAN", "program": "our DFT code", "energy_above_hull_meV_per_atom": 23, "magnetic_order": "none"}, "run_times": {"this_property": ["Our DFT code, r²SCAN single point with Bader charges (12 atoms, 294 k-points): 29 s on 4 vCPUs (AMD EPYC)."]}}